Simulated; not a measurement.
{"series": "Binding of NH₃, to give In(III) with n × ammonia, at a net charge of +3", "what_changes": "the number of ligands, n", "about": "These values are gathered from the members' own records, and the series may have further members that aren't given here. A pair of members is compared in the methods that have both. The methods disagree on it if two put it in opposite orders, each by more than any stated margin, and it's otherwise too close to tell if one is within that margin. Signs are counted likewise. A percentage is null where the mean size is within the margin. Agreement between methods doesn't show that they're right.", "quantities": [{"quantity": "log₁₀ K of binding, with 12 outer waters", "methods_and_checks": ["Single points in def2-TZVPD and SMD water, with any CCSD(T) in a local approximation (DLPNO) and near its basis limit, on B3LYP-D4's structures and vibrations of the lowest forms that a learned potential proposed, at 25 °C. Any CCSD(T) has ωB97M-V's outer waters. All methods share their arrangements, which scatter by about 6 kJ/mol a solute, so small differences between members may be chance. Against 553 binding constants that were measured, or follow from measured constants, ωB97M-V's values with 12 outer waters were 2.5 powers of ten off on average (50% of their mean size), with a mean error of +1.8. The other methods' average misses were: PBE0-D3(BJ) 3.3, r²SCAN-D4 2.9, CCSD(T) 2.5 (on 131). Between like-charged cases that differ only in the ion or the ligand, the 2741 changes were off by 67% of their measured mean size, and 92% of the 1754 of a power of ten or more had the right sign. Within one oxidation state, the 2708 changes were off by 67% of their measured mean size, and 92% of the 1736 of a power of ten or more had the right sign. The check of ωB97M-V, whose marks were 2 powers of ten, 50% and 85%, was missed."], "members": [{"member": "n = 1", "note": "[In(H₂O)₆]³⁺ + NH₃ ⇌ [In(NH₃)(H₂O)₅]³⁺ + H₂O.", "ωB97M-V": 7.1, "PBE0-D3(BJ)": 7.1, "r²SCAN-D4": 6.4, "CCSD(T)": 7.2}, {"member": "n = 2", "note": "[In(NH₃)(H₂O)₅]³⁺ + NH₃ ⇌ [In(NH₃)₂(H₂O)₄]³⁺ + H₂O.", "ωB97M-V": 2.4, "PBE0-D3(BJ)": 2.7, "r²SCAN-D4": 2.0, "CCSD(T)": 2.5}, {"member": "n = 3", "note": "[In(NH₃)₂(H₂O)₄]³⁺ + NH₃ ⇌ [In(NH₃)₃(H₂O)₃]³⁺ + H₂O.", "ωB97M-V": 4.1, "PBE0-D3(BJ)": 4.1, "r²SCAN-D4": 3.2, "CCSD(T)": 4.2}, {"member": "n = 4", "note": "[In(NH₃)₃(H₂O)₃]³⁺ + NH₃ ⇌ [In(NH₃)₄(H₂O)₂]³⁺ + H₂O.", "ωB97M-V": 5.4, "PBE0-D3(BJ)": 5.0, "r²SCAN-D4": 3.5, "CCSD(T)": 5.6}, {"member": "n = 5", "note": "[In(NH₃)₄(H₂O)₂]³⁺ + NH₃ ⇌ [In(NH₃)₅(H₂O)]³⁺ + H₂O.", "ωB97M-V": 2.6, "PBE0-D3(BJ)": 3.3, "r²SCAN-D4": 3.3, "CCSD(T)": 2.8}, {"member": "n = 6", "note": "[In(NH₃)₅(H₂O)]³⁺ + NH₃ ⇌ [In(NH₃)₆]³⁺ + H₂O.", "ωB97M-V": 1.8, "PBE0-D3(BJ)": 1.2, "r²SCAN-D4": 1.3, "CCSD(T)": 1.9}], "agreement": {"margin": 0.5, "all methods": {"on_each_member's_sign": {"agree": 6, "disagree": 0}, "on_each_pair's_order": {"agree": 11, "disagree": 0, "too_close_to_tell": 4}}, "PBE0-D3(BJ) against ωB97M-V": {"on_each_member's_sign": {"agree": 6, "disagree": 0}, "on_each_pair's_order": {"agree": 14, "disagree": 0, "too_close_to_tell": 1}, "mean_difference": 0.0, "mean_absolute_difference_as_percent_of_the_mean_size": 8.5, "mean_absolute_difference_in_changes_between_members_as_percent_of_their_mean_size": 23.2}, "r²SCAN-D4 against ωB97M-V": {"on_each_member's_sign": {"agree": 6, "disagree": 0}, "on_each_pair's_order": {"agree": 11, "disagree": 0, "too_close_to_tell": 4}, "mean_difference": -0.617, "mean_absolute_difference_as_percent_of_the_mean_size": 21.8, "mean_absolute_difference_in_changes_between_members_as_percent_of_their_mean_size": 39.7}, "CCSD(T) against ωB97M-V": {"on_each_member's_sign": {"agree": 6, "disagree": 0}, "on_each_pair's_order": {"agree": 14, "disagree": 0, "too_close_to_tell": 1}, "mean_difference": 0.133, "mean_absolute_difference_as_percent_of_the_mean_size": 3.4, "mean_absolute_difference_in_changes_between_members_as_percent_of_their_mean_size": 2.2}}}, {"quantity": "log₁₀ K of binding, with no outer waters", "methods_and_checks": ["Single points in def2-TZVPD and SMD water, with any CCSD(T) in a local approximation (DLPNO) and near its basis limit, on B3LYP-D4's structures and vibrations of the lowest forms that a learned potential proposed, at 25 °C. Each species' form was chosen by ωB97M-V, allowing for outer waters, and so needn't be its lowest without them, or in another method. Against 553 binding constants that were measured, or follow from measured constants, ωB97M-V's values with no outer waters were 9.3 powers of ten off on average (185% of their mean size), with a mean error of +9.3. The other methods' average misses were: PBE0-D3(BJ) 10.0, r²SCAN-D4 10.1, LC-ωPBE-D3(BJ) 10.4, CCSD(T) 9.1 (on 188). Between like-charged cases that differ only in the ion or the ligand, the 2741 changes were off by 121% of their measured mean size, and 93% of the 1754 of a power of ten or more had the right sign. Within one oxidation state, the 2708 changes were off by 120% of their measured mean size, and 93% of the 1736 of a power of ten or more had the right sign. The check of ωB97M-V, whose marks were 2 powers of ten, 50% and 85%, was missed."], "members": [{"member": "n = 1", "note": "[In(H₂O)₆]³⁺ + NH₃ ⇌ [In(NH₃)(H₂O)₅]³⁺ + H₂O.", "ωB97M-V": 8.8, "PBE0-D3(BJ)": 9.7, "r²SCAN-D4": 9.0, "LC-ωPBE-D3(BJ)": 9.6, "CCSD(T)": 8.9}, {"member": "n = 2", "note": "[In(NH₃)(H₂O)₅]³⁺ + NH₃ ⇌ [In(NH₃)₂(H₂O)₄]³⁺ + H₂O.", "ωB97M-V": 6.1, "PBE0-D3(BJ)": 7.1, "r²SCAN-D4": 6.4, "LC-ωPBE-D3(BJ)": 7.0, "CCSD(T)": 6.2}, {"member": "n = 3", "note": "[In(NH₃)₂(H₂O)₄]³⁺ + NH₃ ⇌ [In(NH₃)₃(H₂O)₃]³⁺ + H₂O.", "ωB97M-V": 7.0, "PBE0-D3(BJ)": 7.7, "r²SCAN-D4": 7.1, "LC-ωPBE-D3(BJ)": 7.8, "CCSD(T)": 7.1}, {"member": "n = 4", "note": "[In(NH₃)₃(H₂O)₃]³⁺ + NH₃ ⇌ [In(NH₃)₄(H₂O)₂]³⁺ + H₂O.", "ωB97M-V": 6.2, "PBE0-D3(BJ)": 7.0, "r²SCAN-D4": 6.3, "LC-ωPBE-D3(BJ)": 7.1, "CCSD(T)": 6.3}, {"member": "n = 5", "note": "[In(NH₃)₄(H₂O)₂]³⁺ + NH₃ ⇌ [In(NH₃)₅(H₂O)]³⁺ + H₂O.", "ωB97M-V": 3.9, "PBE0-D3(BJ)": 4.7, "r²SCAN-D4": 4.1, "LC-ωPBE-D3(BJ)": 4.8, "CCSD(T)": 4.1}, {"member": "n = 6", "note": "[In(NH₃)₅(H₂O)]³⁺ + NH₃ ⇌ [In(NH₃)₆]³⁺ + H₂O.", "ωB97M-V": 4.3, "PBE0-D3(BJ)": 5.0, "r²SCAN-D4": 4.4, "LC-ωPBE-D3(BJ)": 5.1, "CCSD(T)": 4.4}], "agreement": {"margin": 0.5, "all methods": {"on_each_member's_sign": {"agree": 6, "disagree": 0}, "on_each_pair's_order": {"agree": 13, "disagree": 0, "too_close_to_tell": 2}}, "PBE0-D3(BJ) against ωB97M-V": {"on_each_member's_sign": {"agree": 6, "disagree": 0}, "on_each_pair's_order": {"agree": 13, "disagree": 0, "too_close_to_tell": 2}, "mean_difference": 0.817, "mean_absolute_difference_as_percent_of_the_mean_size": 13.5, "mean_absolute_difference_in_changes_between_members_as_percent_of_their_mean_size": 6.4}, "r²SCAN-D4 against ωB97M-V": {"on_each_member's_sign": {"agree": 6, "disagree": 0}, "on_each_pair's_order": {"agree": 13, "disagree": 0, "too_close_to_tell": 2}, "mean_difference": 0.167, "mean_absolute_difference_as_percent_of_the_mean_size": 2.8, "mean_absolute_difference_in_changes_between_members_as_percent_of_their_mean_size": 4.3}, "LC-ωPBE-D3(BJ) against ωB97M-V": {"on_each_member's_sign": {"agree": 6, "disagree": 0}, "on_each_pair's_order": {"agree": 13, "disagree": 0, "too_close_to_tell": 2}, "mean_difference": 0.85, "mean_absolute_difference_as_percent_of_the_mean_size": 14.0, "mean_absolute_difference_in_changes_between_members_as_percent_of_their_mean_size": 2.8}, "CCSD(T) against ωB97M-V": {"on_each_member's_sign": {"agree": 6, "disagree": 0}, "on_each_pair's_order": {"agree": 13, "disagree": 0, "too_close_to_tell": 2}, "mean_difference": 0.117, "mean_absolute_difference_as_percent_of_the_mean_size": 1.9, "mean_absolute_difference_in_changes_between_members_as_percent_of_their_mean_size": 1.5}}}, {"quantity": "the product's shortest bond from the centre to that ligand, in Å", "methods_and_checks": ["B3LYP-D4 in C-PCM water, with no outer waters. Each species' form was chosen by ωB97M-V, allowing for outer waters, and so needn't be its lowest without them, or in another method."], "members": [{"member": "n = 1", "note": "In [In(NH₃)(H₂O)₅]³⁺.", "B3LYP-D4": 2.193}, {"member": "n = 2", "note": "In [In(NH₃)₂(H₂O)₄]³⁺.", "B3LYP-D4": 2.203}, {"member": "n = 3", "note": "In [In(NH₃)₃(H₂O)₃]³⁺.", "B3LYP-D4": 2.228}, {"member": "n = 4", "note": "In [In(NH₃)₄(H₂O)₂]³⁺.", "B3LYP-D4": 2.242}, {"member": "n = 5", "note": "In [In(NH₃)₅(H₂O)]³⁺.", "B3LYP-D4": 2.264}, {"member": "n = 6", "note": "In [In(NH₃)₆]³⁺.", "B3LYP-D4": 2.29}]}]}